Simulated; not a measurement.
{"molecule": "SiCl(NH3)", "what": "The cross section and rate for the ionisation of amminechlorosilicon by electrons, with its polarisability, in the gas", "formula": "H3ClNSi", "ligands": {"NH3": "ammine"}, "about": "Each species is calculated as one molecule in vacuum, in its lowest form found. Molecules are chosen to fill series, and some have never been made.", "series": ["The ions of MCl(NH3), in the gas", "The ions of SiClₙ(NH3), in the gas"], "method": {"structure": "The lowest form found of the neutral, a doublet, from starts that the learned potential OrbMol-v2 proposed. It was relaxed in ωB97X-D3(BJ), in PySCF.", "cross_section": "The binary-encounter-Bethe (BEB) model of Kim and Rudd (Phys. Rev. A 50, 3954), a formula with no fitted constant, on the binding and kinetic energies of Hartree–Fock orbitals from PySCF 2.15.1. Those are in def2-TZVP. The level with the largest share (96%) of the orbital that ωB97X-D3(BJ)'s ion lacks is moved to ωB97M-V's vertical ionisation energy, as is any that lies above that, and the others keep Hartree–Fock's energies, which are often too deep. The rates depend strongly on those levels, so they're rougher than the peak. It's the total over all the ions that a collision gives, but leaves out excitation followed by autoionisation. Orbitals of like energies are listed together. Atoms beyond Ne have that basis uncontracted, and SBKJC core potentials, after Huo and Kim (Chem. Phys. Lett. 319, 576). Ionisation from those cores is left out.", "on_G₀W₀'s_levels": "The same sum, on ωB97X-D3(BJ)'s orbitals in that basis, with their binding energies from PySCF's G₀W₀ (density-fitted, by analytic continuation), and with no level moved. Each estimates a band of the photoelectron spectrum, without spin–orbit coupling, though beyond about 20 eV a real band often breaks up into satellites. Levels that DFT puts deeper than 40 eV only keep DFT's energies, and are marked so. A level's make-up is Löwdin's, in the free atoms' orbitals. Each spin has levels of its own, which only roughly stand for the ion's multiplets.", "dipole_and_polarisability": "ωB97M-V without its VV10 term, in PySCF, with all electrons in x2c-TZVPPall and diffuse functions. The polarisability is the electronic part alone, from the dipole in small static fields."}, "checks_against_measurements": ["On 13 measured peak cross sections of main-group molecules (etchants, CO2 and halides of Si, Ga, Ge and Sn), BEB on Hartree–Fock's levels is off by a mean of 1.54 Å² (20.6%), and it misses the limits that were set beforehand (20% in values, 50% in their differences, and 85% of those with the right sign). Its mean signed error is -9.8%, and its largest is 3.71 Å². Its differences between related molecules are 38% off, and 10 of the 11 that are clearly not zero have the right sign. On those 13, BEB on G₀W₀'s levels is off by 22.7%, and misses the limits too. On 7 more (alcohols, oxides of nitrogen and C2H2), which are too few to judge, the two are off by 12.5% and 20.6%, or 16.1% and 19.5% with a rough value for SiMe4.", "The rates, and the cross sections away from the peak, aren't checked.", "On 240 measured photoelectron bands up to 20 eV, of 50 small closed-shell molecules with no metal (matched in order), G₀W₀ is off by a mean of 0.24 eV (1.6%) and at most 1.0 eV, which passes the limit of 3% that was set beforehand. On 58 measured first bands of closed shells, many with heavy atoms, G₀W₀ is off by a mean of 0.15 eV (1.3%) and at most 0.5 eV, which passes the limit of 3% that was set beforehand. Radicals' aren't checked.", "On 16 measured polarisabilities (of hydrides, halides, three metallocenes and OsO4), ωB97M-V is off by a mean of 0.31 Å³ (3.6%), which passes the limit of 6% that was set beforehand, as do its trends. It had no case like this one, so this counts as unchecked."], "vertical_ionisation_energy_eV": {"ωB97M-V": 6.15, "PBE0-D3(BJ)": 6.43, "r²SCAN-D4": 6.46, "B2GP-PLYP-D3(BJ)": 6.28, "CCSD(T)": 6.31}, "Hartree–Fock_orbitals_[binding_eV,kinetic_eV,electrons]": [[6.9, 13.8, 1, "moved to the ionisation energy"], [9.2, 16.0, 1], [10.1, 19.7, 1], [11.8, 22.7, 3], [12.3, 21.2, 1], [14.0, 26.1, 1], [14.3, 28.1, 1], [17.6, 28.1, 1], [18.4, 23.6, 1], [20.0, 36.4, 4], [28.6, 14.2, 2], [34.0, 49.0, 2], [425.8, 601.8, 2]], "BEB_cross_section_Å²": {"8 eV": 0.648, "10 eV": 1.34, "12 eV": 2.2, "15 eV": 3.84, "20 eV": 6.07, "30 eV": 8.92, "50 eV": 10.7, "70 eV": 10.7, "100 eV": 9.97, "200 eV": 7.45, "500 eV": 4.19, "1000 eV": 2.49}, "its_peak": {"eV": 59, "Å²": 10.8}, "BEB_rate_coefficient_for_Maxwellian_electrons_m³_per_s": {"kT = 2 eV": {"value": 1.6e-15, "with_the_methods'_highest_and_lowest_ionisation_energies": [1.4e-15, 1.6e-15]}, "kT = 3 eV": {"value": 7.1e-15, "with_the_methods'_highest_and_lowest_ionisation_energies": [6.3e-15, 7.1e-15]}, "kT = 5 eV": {"value": 2.8e-14, "with_the_methods'_highest_and_lowest_ionisation_energies": [2.6e-14, 2.8e-14]}, "kT = 10 eV": {"value": 1e-13, "with_the_methods'_highest_and_lowest_ionisation_energies": [9.9e-14, 1e-13]}}, "on_G₀W₀'s_levels": {"G₀W₀_levels_[binding_eV,kinetic_eV,electrons,make-up]": [[6.4, 14.0, 1, "87% Si 3p"], [9.2, 18.4, 1, "45% Si 3s, 25% Si 3p"], [9.8, 20.6, 1, "38% Si 3s, 29% Cl 3p"], [11.2, 22.7, 3, "91% Cl 3p"], [11.5, 21.4, 1, "89% Cl 3p"], [13.2, 28.2, 2, "50% Cl 3p, 26% N 2p"], [16.2, 25.7, 1, "50% N 2p, 27% Si 3s"], [16.6, 22.9, 1, "43% N 2p, 34% Si 3s"], [18.9, 37.0, 4, "66% N 2p, 30% H 1s"], [24.1, 14.3, 2, "85% Cl 3s"], [30.0, 49.8, 2, "60% N 2s, 33% H 1s"], [394.4, 601.4, 2, "100% N 1s", "DFT's"]], "BEB_cross_section_Å²": {"8 eV": 0.488, "10 eV": 1.15, "12 eV": 2.14, "15 eV": 3.94, "20 eV": 6.41, "30 eV": 9.51, "50 eV": 11.5, "70 eV": 11.4, "100 eV": 10.6, "200 eV": 7.92, "500 eV": 4.44, "1000 eV": 2.64}, "its_peak": {"eV": 58, "Å²": 11.6}, "BEB_rate_coefficient_for_Maxwellian_electrons_m³_per_s": {"kT = 2 eV": 1.4e-15, "kT = 3 eV": 6.7e-15, "kT = 5 eV": 2.8e-14, "kT = 10 eV": 1.1e-13}, "agreement": "Its first level, at 6.43 eV, is 5% above ωB97M-V's vertical ionisation energy. Its peak is 7% above that on Hartree–Fock's levels, and its rate at kT = 3 eV is 6% below theirs."}, "in_ωB97M-V": {"dipole_moment_D": 5.43, "mean_polarisability_Å³": 10.2}, "atoms_in_ωB97X-D3(BJ)_Å": "Si 0.000 0.000 0.000; Cl 0.188 -2.117 0.322; N 0.616 0.263 1.952; H 0.663 1.242 2.217; H -0.029 -0.219 2.573; H 1.533 -0.159 2.070", "run_times": ["ωB97X-D3(BJ) relaxations of a neutral species, with its vibrations, and its single points in four functionals and with spin–orbit coupling, and its ions at that structure, its Hartree–Fock orbitals and its dipole in small fields, in PySCF (6 atoms): 292 s on 4 vCPUs (AMD EPYC).", "ωB97X-D3(BJ) single points of a neutral and its cation, with the neutral's Hartree–Fock orbitals and G0W0 levels, in PySCF (6 atoms): 36 s on 4 vCPUs (AMD EPYC)."]}